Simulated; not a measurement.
{"formula": "Sr2RhAuAl4", "space_group": "Amm2", "property": "electric field gradients and quadrupole couplings", "method": {"name": "r²SCAN", "program": "dft", "known_error": "These runs use's own PAW data, which differ from the ground state's."}, "notes": ["The gradients are for atoms at rest. Vzz is the tensor's principal value of largest size. A coupling is the size of eQVzz/h, for the isotope's tabulated quadrupole moment Q (Stone, IAEA, INDC(NDS)-0833, 2021). A site's number counts its element's sites in the structure's order.", "Spin–orbit coupling is left out, which can move the gradients at and beside Au. In our tests it moved some heavy elements' by next to nothing, and Bi's in Bi₂Se₃ by over half."], "caution": "Some of these results are doubtful; see the notes after them.", "values": {"sites": {"Sr1": {"Vzz_1e21_V_per_m2": -7.75, "asymmetry": 0.81, "isotope": "87Sr", "quadrupole_coupling_size_MHz": 57.2, "highest_NQR_line_MHz": 9.0}, "Sr2": {"Vzz_1e21_V_per_m2": -6.37, "asymmetry": 0.82, "isotope": "87Sr", "quadrupole_coupling_size_MHz": 47.0, "highest_NQR_line_MHz": 7.39}, "Rh": {"Vzz_1e21_V_per_m2": 7.69, "asymmetry": 0.19}, "Au": {"Vzz_1e21_V_per_m2": 19.4, "asymmetry": 0.5, "Vzz_axis": "along c", "isotope": "197Au", "quadrupole_coupling_size_MHz": 257, "highest_NQR_line_MHz": 134}, "Al1": {"Vzz_1e21_V_per_m2": 3.36, "asymmetry": 0.46, "isotope": "27Al", "quadrupole_coupling_size_MHz": 11.9, "highest_NQR_line_MHz": 3.44}, "Al2": {"Vzz_1e21_V_per_m2": 2.5, "asymmetry": 0.51, "isotope": "27Al", "quadrupole_coupling_size_MHz": 8.85, "highest_NQR_line_MHz": 2.54}}}, "structure": {"cell": {"a": 7.442, "b": 4.234, "c": 11.505}, "sites": [["Sr", "2a", 0, 0, 0], ["Sr", "2b", 0.5, 0, 0.0946], ["Rh", "2a", 0, 0, 0.2652], ["Au", "2b", 0.5, 0, 0.8206], ["Al", "4c", 0.1801, 0, 0.7269], ["Al", "4c", 0.3015, 0, 0.3654]], "relaxed_in": "r²SCAN", "starting_structure": "a calculated one from the Open Quantum Materials Database"}, "ground_state": {"method": "r²SCAN", "program": "dft", "energy_above_hull_meV_per_atom": 30, "magnetic_order": "none"}, "notes_on_the_results": {"notes": ["By Löwdin's projections in the DFT code, Au's d orbitals hold 9.53 electrons, and dxy + dx²−y² − (dxz + dyz)/2 − dz² is −0.07, with z along the axis of Vzz. These counts move charge from anions to cations, so they compare only between sites with like neighbours, and to about 0.03 electron. A positive imbalance makes Vzz more positive, but uneven p orbitals, which aren't counted, often outweigh it.", "The gradient at Au is less sure than the known error says. Those of linear gold(I) were 11 to 38% too small, and those of square-planar gold(III) up to 1.9 mm/s off, most of all where the measured one is near zero.", "At Sr1, Sr2, Rh, Al1 and Al2, a coarser mesh of k-points may change the gradient by up to a quarter, or by 0.04 × 10²¹ V/m² where it is small.", "Where the asymmetry is near 1, Vzz's sign and axis say little."]}, "run_times": {"this_property": ["r²SCAN single point with electric field gradients (8 atoms, 2,240 k-points): 2.7 min on 4 vCPUs (Intel Xeon).", "r²SCAN single point with electric field gradients on a coarser k-mesh as a check (8 atoms, 1,120 k-points): 45 s on 4 vCPUs (Intel Xeon).", "r²SCAN single point (8 atoms, 540 k-points): 36 s on 4 vCPUs (AMD EPYC).", "Together these used 16 vCPU-minutes."]}}